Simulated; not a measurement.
{"series": "About 7.5 foreign atoms per nm² between two crystals of W(110)", "what_changes": "their element", "about": "These values are gathered from the members' own records, and the series may have further members that aren't given here. A pair of members is compared in the methods that have both. The methods disagree on it if two put it in opposite orders, each by more than any stated margin, and it's otherwise too close to tell if one is within that margin. Signs are counted likewise. A percentage is null where the mean size is within the margin. Agreement between methods doesn't show that they're right.", "quantities": [{"quantity": "the specific resistance at 300 K, in fΩ m²", "methods_and_checks": ["Landauer transmission at zero bias between perfect leads, by plane-wave DFT, with every method on one structure. The value is 1/G − (1/G₁ + 1/G₂)/2, where G₁ and G₂ are the ballistic conductances of the two leads alone. A join with foreign atoms is in the lowest form that was found with the conductors' faces free to rearrange, and not as a process would leave it. Leads of one conductor are aligned or twinned, so their clean join has no ordinary grain boundary and little or no resistance, whereas two conductors' has its own. Its values can differ twofold between nearly tied forms, or between repeats. This method missed its lab check. On sharp joins of 27 pairs of elemental metals, the main method differed from the resistances measured in cold, mostly sputtered multilayers by a factor of 1.8 on average, with 16 too high, and several off by over threefold. A magnet counted by a quarter of the sum of its two spins' resistances. Without the 4 pairs that mix most in those samples the mean factor was 1.6. Where two pairs' measurements differ by over 75%, it ordered them rightly 83% of the time. Through a layer of h-BN it was many orders of magnitude under the one measurement, whose transferred sheet may not have been in clean contact. We found no usable measurement for a conducting liner, a residue or a compound's join."], "members": [{"member": "B", "note": "It has 7.0 per nm². From the bottom up, the repeat's layers of atoms around the B are 8 W / 8 W / 1 B / 7 W + 2 B / 1 B / 8 W / 8 W, with 2.2, 1.4, 0.9, 0.9, 1.4 and 2.2 Å between their mean heights. Those foreign atoms have 4 bonds to each other. The plane there that the fewest bonds between the leads' atoms cross has 86% as many as in the lower crystal, counting a bond as fading from 2.83 to 3.16 Å. Other forms, in r²SCAN: 0.633 (0.02 J/m² higher) and 0.654 (0.13 J/m² higher).", "r²SCAN": 0.498, "PBEsol": 0.474, "LAK": 0.511, "PBEsol+SOC": 0.58}, {"member": "C", "note": "It has 7.0 per nm². From the bottom up, the repeat's layers of atoms around the C are 8 W / 8 W / 4 C / 8 W / 8 W, with 2.3, 1.3, 1.3 and 2.3 Å between their mean heights. The plane there that the fewest bonds between the leads' atoms cross has 49% as many as in the lower crystal, counting a bond as fading from 2.83 to 3.16 Å. Other forms, in r²SCAN: 1.04 (0.04 J/m² higher) and 1.24 (0.09 J/m² higher)."}, {"member": "Cl", "note": "It has 7.0 per nm². From the bottom up, the repeat's layers of atoms around the Cl are 8 W / 8 W / 6 W + 1 Cl / 1 Cl / 1 Cl / 6 W + 1 Cl / 8 W / 8 W, with 2.2, 2.2, 0.9, 0.7, 0.9, 2.2 and 2.2 Å between their mean heights. The plane there that the fewest bonds between the leads' atoms cross has 60% as many as in the lower crystal, counting a bond as fading from 2.83 to 3.16 Å. Other forms, in r²SCAN: 2.21 (0.06 J/m² higher) and 2.05 (0.07 J/m² higher).", "r²SCAN": 1.53, "PBEsol": 1.4, "LAK": 1.66, "PBEsol+SOC": 1.69}, {"member": "F", "note": "It has 7.0 per nm². From the bottom up, the repeat's layers of atoms around the F are 8 W / 7 W / 2 F / 1 F / 7 W + 1 F / 8 W, with 2.2, 0.7, 0.7, 1.0 and 2.2 Å between their mean heights. The plane there that the fewest bonds between the leads' atoms cross has 73% as many as in the lower crystal, counting a bond as fading from 2.83 to 3.16 Å. Other forms, in r²SCAN: 1.33 (0.01 J/m² higher) and 1.41 (0.11 J/m² higher)."}, {"member": "H", "note": "It has 7.0 per nm². From the bottom up, the repeat's layers of atoms around the H are 8 W / 8 W / 7 W + 2 H / 2 H / 8 W / 8 W, with 2.2, 2.2, 0.7, 1.6 and 2.2 Å between their mean heights. The plane there that the fewest bonds between the leads' atoms cross has 88% as many as in the lower crystal, counting a bond as fading from 2.83 to 3.16 Å. Other forms, in r²SCAN: 0.475 (0.01 J/m² higher) and 0.485 (0.01 J/m² higher).", "r²SCAN": 0.491, "PBEsol": 0.412, "LAK": 0.587, "PBEsol+SOC": 0.55}, {"member": "N", "note": "It has 7.0 per nm². From the bottom up, the repeat's layers of atoms around the N are 8 W / 8 W / 4 N / 8 W / 8 W, with 2.3, 1.3, 1.3 and 2.3 Å between their mean heights. The plane there that the fewest bonds between the leads' atoms cross has 50% as many as in the lower crystal, counting a bond as fading from 2.83 to 3.16 Å."}, {"member": "O", "note": "It has 7.0 per nm². From the bottom up, the repeat's layers of atoms around the O are 8 W / 8 W / 2 O / 6 W / 2 O / 8 W / 8 W, with 2.2, 1.3, 1.0, 0.9, 1.3 and 2.2 Å between their mean heights. The plane there that the fewest bonds between the leads' atoms cross has 84% as many as in the lower crystal, counting a bond as fading from 2.83 to 3.16 Å. Other forms, in r²SCAN: 0.805 (0.15 J/m² higher).", "r²SCAN": 0.894, "PBEsol": 0.837, "LAK": 0.924, "PBEsol+SOC": 1.1}, {"member": "S", "note": "It has 7.0 per nm². From the bottom up, the repeat's layers of atoms around the S are 8 W / 8 W / 1 S / 5 W + 1 S / 1 S / 7 W + 1 S / 8 W, with 2.2, 1.7, 0.6, 0.6, 1.7 and 2.2 Å between their mean heights. The plane there that the fewest bonds between the leads' atoms cross has 60% as many as in the lower crystal, counting a bond as fading from 2.83 to 3.16 Å. Other forms, in r²SCAN: 1.62 (0.01 J/m² higher) and 1.25 (0.04 J/m² higher).", "r²SCAN": 1.63, "PBEsol": 1.48, "LAK": 1.83, "PBEsol+SOC": 1.72}, {"member": "Si", "note": "It has 7.0 per nm². From the bottom up, the repeat's layers of atoms around the Si are 8 W / 6 W + 2 Si / 6 W + 2 Si / 8 W, with 2.2, 2.2 and 2.2 Å between their mean heights. The plane there that the fewest bonds between the leads' atoms cross has 67% as many as in the lower crystal, counting a bond as fading from 2.83 to 3.16 Å. Other forms, in r²SCAN: 1.49 (0.03 J/m² higher)."}]}, {"quantity": "the least work of separation that was found, with the foreign atoms free to take either face, in J/m²", "methods_and_checks": ["Plane-wave DFT, at 0 K, with the other methods as single points. A join with foreign atoms is in the lowest form that was found with the conductors' faces free to rearrange, and not as a process would leave it. Leads of one conductor are aligned or twinned, so their clean join has no ordinary grain boundary and little or no resistance, whereas two conductors' has its own. Its values can differ twofold between nearly tied forms, or between repeats. The work of separation is the least that was found for a cut at the join, with the foreign atoms free to take any place on either face, so a fast crack may need more. The leads' atoms only relax after each such move, though that can rebuild a face. None comes from or goes to the bulk on parting, so the faces keep any vacancies of the join. Works of adhesion missed our lab check, on 12 similar pairs, nearly all with Cu. Clean cells at 0 K differed from the measurements, most of which were made hot, by 99% of their size on average (10 too high)."], "members": [{"member": "B", "note": "It has 7.0 per nm². From the bottom up, the repeat's layers of atoms around the B are 8 W / 8 W / 1 B / 7 W + 2 B / 1 B / 8 W / 8 W, with 2.2, 1.4, 0.9, 0.9, 1.4 and 2.2 Å between their mean heights. Those foreign atoms have 4 bonds to each other. The plane there that the fewest bonds between the leads' atoms cross has 86% as many as in the lower crystal, counting a bond as fading from 2.83 to 3.16 Å. On parting, 1 W of the leads moved by over 1 Å (up to 1.4), and the work includes whatever that rebuilding gains.", "r²SCAN": 6.18, "PBEsol": 6.37, "RPBE": 5.42}, {"member": "C", "note": "It has 7.0 per nm². From the bottom up, the repeat's layers of atoms around the C are 8 W / 8 W / 4 C / 8 W / 8 W, with 2.3, 1.3, 1.3 and 2.3 Å between their mean heights. The plane there that the fewest bonds between the leads' atoms cross has 49% as many as in the lower crystal, counting a bond as fading from 2.83 to 3.16 Å.", "r²SCAN": 5.38, "PBEsol": 5.75, "RPBE": 4.67}, {"member": "Cl", "note": "It has 7.0 per nm². From the bottom up, the repeat's layers of atoms around the Cl are 8 W / 8 W / 6 W + 1 Cl / 1 Cl / 1 Cl / 6 W + 1 Cl / 8 W / 8 W, with 2.2, 2.2, 0.9, 0.7, 0.9, 2.2 and 2.2 Å between their mean heights. The plane there that the fewest bonds between the leads' atoms cross has 60% as many as in the lower crystal, counting a bond as fading from 2.83 to 3.16 Å.", "r²SCAN": 1.81, "PBEsol": 2.4, "RPBE": 1.15}, {"member": "F", "note": "It has 7.0 per nm². From the bottom up, the repeat's layers of atoms around the F are 8 W / 7 W / 2 F / 1 F / 7 W + 1 F / 8 W, with 2.2, 0.7, 0.7, 1.0 and 2.2 Å between their mean heights. The plane there that the fewest bonds between the leads' atoms cross has 73% as many as in the lower crystal, counting a bond as fading from 2.83 to 3.16 Å. On parting, 1 W of the leads moved by over 1 Å (up to 3.0), and the work includes whatever that rebuilding gains.", "r²SCAN": 3.25, "PBEsol": 3.36, "RPBE": 2.28}, {"member": "H", "note": "It has 7.0 per nm². From the bottom up, the repeat's layers of atoms around the H are 8 W / 8 W / 7 W + 2 H / 2 H / 8 W / 8 W, with 2.2, 2.2, 0.7, 1.6 and 2.2 Å between their mean heights. The plane there that the fewest bonds between the leads' atoms cross has 88% as many as in the lower crystal, counting a bond as fading from 2.83 to 3.16 Å.", "r²SCAN": 5.79, "PBEsol": 6.0, "RPBE": 5.01}, {"member": "N", "note": "It has 7.0 per nm². From the bottom up, the repeat's layers of atoms around the N are 8 W / 8 W / 4 N / 8 W / 8 W, with 2.3, 1.3, 1.3 and 2.3 Å between their mean heights. The plane there that the fewest bonds between the leads' atoms cross has 50% as many as in the lower crystal, counting a bond as fading from 2.83 to 3.16 Å.", "r²SCAN": 4.25, "PBEsol": 4.57, "RPBE": 3.45}, {"member": "O", "note": "It has 7.0 per nm². From the bottom up, the repeat's layers of atoms around the O are 8 W / 8 W / 2 O / 6 W / 2 O / 8 W / 8 W, with 2.2, 1.3, 1.0, 0.9, 1.3 and 2.2 Å between their mean heights. The plane there that the fewest bonds between the leads' atoms cross has 84% as many as in the lower crystal, counting a bond as fading from 2.83 to 3.16 Å.", "r²SCAN": 3.86, "PBEsol": 4.11, "RPBE": 2.94}, {"member": "S", "note": "It has 7.0 per nm². From the bottom up, the repeat's layers of atoms around the S are 8 W / 8 W / 1 S / 5 W + 1 S / 1 S / 7 W + 1 S / 8 W, with 2.2, 1.7, 0.6, 0.6, 1.7 and 2.2 Å between their mean heights. The plane there that the fewest bonds between the leads' atoms cross has 60% as many as in the lower crystal, counting a bond as fading from 2.83 to 3.16 Å. On parting, 1 W of the leads moved by over 1 Å (up to 2.8), and the work includes whatever that rebuilding gains.", "r²SCAN": 3.12, "PBEsol": 3.65, "RPBE": 2.54}, {"member": "Si", "note": "It has 7.0 per nm². From the bottom up, the repeat's layers of atoms around the Si are 8 W / 6 W + 2 Si / 6 W + 2 Si / 8 W, with 2.2, 2.2 and 2.2 Å between their mean heights. The plane there that the fewest bonds between the leads' atoms cross has 67% as many as in the lower crystal, counting a bond as fading from 2.83 to 3.16 Å. On parting, 3 W of the leads moved by over 1 Å (up to 2.6), and the work includes whatever that rebuilding gains."}]}]}